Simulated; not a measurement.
{"subject": "A step of wet etching: the Si–O bond of Si(OH)₂F–OH, attacked in water by HF with H₃O⁺, with 3 further water molecules", "context": "The molecule can be a dissolved product of etching. The etchant is met in acidified HF. Clusters and etchants are crossed systematically, so this needn't be a workable etch, and one step's rate isn't a film's etch rate.", "cluster_smiles": "O[Si:1](O)(F)[OH:2]", "etchant_smiles": "[FH:3].[OH3+]", "numbered_atoms": "1 is the centre, 2 leaves it, and 3 or an atom like it attacks. Protons on N, O, S and halogens are free to move, so the names are of the starting forms.", "total_charge": 1, "method": {"search": "A learned potential (OrbMol-v2), with a correction for the solvent that we fitted to DFT, searched at random for the complexes, intermediates and saddles, with protons passing directly or by way of the other molecules. It kept only paths on which the named etchant breaks the named bond, though a water may bind the centre too, and which leave the cluster's other bonds whole. So an attack by another of the molecules, on another bond or on a capping group may be faster. Most of that search ran on a quicker network that we taught to copy the potential, which then refined the lowest. All structures are closed shells, so no path by way of radicals, or of the solid's own electrons and holes, was searched.", "structures_and_vibrations": "B3LYP-D4 in PySCF, in a C-PCM continuum of water with SMD's radii (but at least 2 Å for metals), then converged the lowest candidates, followed each saddle downhill to both its ends by relaxations in short steps, and gave the vibrations, by differences of its forces. Its basis is def2-SVP on H to F, and def2-TZVP on heavier atoms without the main groups' f functions, with diffuse functions on N, chalcogens and halogens. Every structure, vibration and energy here is from DFT or beyond. ", "energies": "Final energies are single points by PySCF, in the def2-TZVPD basis with density fitting, in SMD's continuum of water at 25 °C, with SMD18's radii for Br and I and at least 2 Å for each metal. Elements past Kr have def2's scalar-relativistic core potentials, and there is no other relativity, no spin–orbit coupling and no counterpoise correction. The second continuum is C-PCM, with 1.2 times the van der Waals radii (1.32 Å for H, and at least 2.4 Å for metals) and no surface tensions. The values in a vacuum are on the same structures. There most ions with two or more negative charges don't bind their last electrons, which only the basis holds in. CCSD(T) is a composite estimate of its basis limit in a vacuum, with ωB97M-V's solvation energy added: Hartree–Fock in quadruple zeta, MP2's correlation extrapolated from triple and quadruple zeta (both by PySCF), and Psi4's DLPNO-CCSD(T) less its local MP2 in triple zeta, with its normal cut-offs, but for a tight one on pairs and looser ones on triples. The bases are jun-cc-pV(n+d)Z for H, B to F and Al to Cl, cc-pwCVnZ for the d block, and aug-cc-pwCVnZ less its highest diffuse shell for the heavier p block, with core potentials from Cu on. The d block's outer cores and the heavier p block's d shells are correlated, and other cores are frozen. On 14 small reactions of ours, the local approximation was 0.014 eV (0.6% of their mean size) from canonical CCSD(T) on average, and at most 0.04 eV (3%), and bound every complex a little too weakly.", "charges_and_bond_orders": "Charges, Wiberg's bond orders (both in intrinsic atomic orbitals) and frontier levels are ωB97M-V's in SMD. Atoms are numbered by their lines in that point's own structure, and angles are in degrees.", "free_energies": "A free energy adds to each method's energy the zero-point and thermal terms of a rigid rotor and harmonic oscillator, with Grimme's free-rotor entropy for soft modes, at 1 mol/L. Each state is the lowest arrangement that was found for it, with no symmetry number or entropy of conformers, so values are for one bond. Changes of conformer and of hydrogen bonds, the moves of protons away from an intermediate's centre or within the reactants' and products' complexes, and a metal's uptake of water are all taken to be fast.", "barriers_and_rates": "The barrier is the largest rise in free energy along the path, from the separate reactants, their complex, or any intermediate that is reached before that rise's top. B3LYP-D4, with estimated thermal terms, judges which minima off the path are so reached. But where such a minimum seemed deep enough to raise the barrier, and its way in lay within about 30 kJ/mol of that top, ωB97M-V at 25 °C settles it for all methods. Every method's barrier is along the path that is lowest by ωB97M-V, which needn't be its own lowest. Rates are Eyring's, with no tunnelling or recrossing. The continuum is that of pure water at 25 °C at every temperature, which is a rough stand-in for a hot or concentrated bath, and its own entropy is counted in the energy. Bringing molecules together costs a gas's entropy here, so a barrier from the separate reactants probably grows too fast with temperature, by roughly 15 kJ/mol in 100 K, and these rates give no reliable activation energy."}, "known_errors": "These calculations missed their check against measurements, in every method. On 31 measured rates of molecules in water, ωB97M-V's barriers are 13 kJ/mol (17%) off on average, which is over a hundredfold in rate. It orders 49 of 53 clearly different pairs of molecules' rates rightly, but its differences are about as far off as the measured ones are large. Against 19 etch rates of Si, Ge and their compounds, each taken as one site's barrier, it's 27 kJ/mol (30%) off, and orders only 16 of 21 clear pairs rightly, so it doesn't predict selectivities. Its 22 activation energies are 30 kJ/mol (51%) too low on average. No molecule tested an oxidation, fluoride's attack on Si, or any bond of Si or Ge but Si–O, and nothing tested HfO₂, ZrO₂, a low-k film or any III–V compound but AlN. For Si–O bonds, ωB97M-V's barriers are 13 kJ/mol (19%) too high on average for four methylsiloxanes with H₃O⁺ and OH⁻, but 30 (30%) too low against six etch rates of silica. In our own tests, three new searches in place of the one, with an earlier and less thorough way of following them up, moved 102 barriers by 4 kJ/mol (6%) on average, 13 of them by over 10, and by at most 26. Converging and vibrating the structures again in a triple-zeta basis on every atom moved 21 smaller cases' barriers by 1.2 kJ/mol (1.4%) on average, and by at most 4. The forces leave out the grid's response. Adding it, on a finer grid, moved 34 structures' free energies by 0.3 kJ/mol on average (0.4% of a typical barrier), and by at most 3.", "separate_reactants": {"about": "The zero of every level is the cluster alone at 1 mol/L, and the etchant together with its waters at 1 mol/L, each in the continuum. That leaves out the coming together of HF and H₃O⁺ from a dilute bath, whose free energy is +21 kJ/mol by ωB97M-V at 1 mol/L, from three waters round each.", "cluster": {"centre": "Si2", "centre's_charge": 2.03, "centre's_neighbours": [{"atoms": "Si2–O4", "group": "OH, which leaves", "length_ang": 1.617, "bond_order": 0.77, "charge": -0.91, "hydrogen_bonds_accepted": 0}, {"atoms": "Si2–O1", "group": "OH", "length_ang": 1.621, "bond_order": 0.77, "charge": -0.91, "hydrogen_bonds_accepted": 0, "angle_from_the_leaving_atom": 104}, {"atoms": "Si2–O3", "group": "OH", "length_ang": 1.624, "bond_order": 0.77, "charge": -0.92, "hydrogen_bonds_accepted": 0, "angle_from_the_leaving_atom": 110}, {"atoms": "Si2–F5", "group": "F", "length_ang": 1.612, "bond_order": 0.62, "charge": -0.59, "hydrogen_bonds_accepted": 0, "angle_from_the_leaving_atom": 111}], "highest_filled_eV": -11.903, "lowest_empty_eV": 0.567}, "etchant_with_its_waters": {"molecules": "HF + H₃O⁺ + 3 H₂O", "highest_filled_eV": -12.274, "imaginary_modes_counted_as_real_per_cm": ["30i"]}}, "mechanism": "associative: the centre takes a new group, and the bond breaks afterwards", "lowest_path_found": [{"point": "the reactants' complex", "molecules": "SiH₃O₃F + HF + H₃O⁺ + 3 H₂O", "free_energy_at_25_C_kJ_per_mol": {"ωB97M-V": 20.7, "PBE0-D3(BJ)": 17.0, "r²SCAN-D4": 18.4, "LC-ωPBE-D3(BJ)": 22.3, "CCSD(T)": 21.5, "ωB97M-V in C-PCM": 23.4}, "energy_without_thermal_terms_by_ωB97M-V_kJ_per_mol": -42.8, "centre": "Si2", "centre's_charge": 2.01, "centre's_neighbours": [{"atoms": "Si2–O5", "group": "OH, which leaves", "length_ang": 1.625, "bond_order": 0.74, "charge": -0.89, "hydrogen_bonds_accepted": 1}, {"atoms": "Si2–O1", "group": "OH", "length_ang": 1.615, "bond_order": 0.8, "charge": -0.93, "hydrogen_bonds_accepted": 0, "angle_from_the_leaving_atom": 114}, {"atoms": "Si2–O3", "group": "OH", "length_ang": 1.625, "bond_order": 0.77, "charge": -0.91, "hydrogen_bonds_accepted": 0, "angle_from_the_leaving_atom": 104}, {"atoms": "Si2–F4", "group": "F", "length_ang": 1.609, "bond_order": 0.62, "charge": -0.59, "hydrogen_bonds_accepted": 0, "angle_from_the_leaving_atom": 110}]}, {"point": "saddle 1", "what": "Between the two ends of its descents, Si2–F6 forms and H14 moves from F6 to O9.", "unstable_mode_per_cm": "214i", "that_mode_mostly_changes": ["Si2–F6", "F6–H14", "O9–H14"], "free_energy_at_25_C_kJ_per_mol": {"ωB97M-V": 46.1, "PBE0-D3(BJ)": 48.9, "r²SCAN-D4": 43.7, "LC-ωPBE-D3(BJ)": 51.4, "CCSD(T)": 52.1, "ωB97M-V in C-PCM": 54.8}, "energy_without_thermal_terms_by_ωB97M-V_kJ_per_mol": -25.8, "centre": "Si2", "centre's_charge": 1.98, "centre's_neighbours": [{"atoms": "Si2–O5", "group": "OH, which leaves", "length_ang": 1.63, "bond_order": 0.77, "charge": -0.9, "hydrogen_bonds_accepted": 0}, {"atoms": "Si2–O1", "group": "OH", "length_ang": 1.647, "bond_order": 0.72, "charge": -0.88, "hydrogen_bonds_accepted": 1, "angle_from_the_leaving_atom": 120}, {"atoms": "Si2–O3", "group": "OH", "length_ang": 1.658, "bond_order": 0.69, "charge": -0.87, "hydrogen_bonds_accepted": 1, "angle_from_the_leaving_atom": 118}, {"atoms": "Si2–F4", "group": "F", "length_ang": 1.626, "bond_order": 0.58, "charge": -0.61, "hydrogen_bonds_accepted": 0, "angle_from_the_leaving_atom": 99}, {"atoms": "Si2–F6", "group": "F", "length_ang": 2.24, "bond_order": 0.19, "charge": -0.61, "hydrogen_bonds_accepted": 1, "angle_from_the_leaving_atom": 82}], "other_changing_bonds": [{"atoms": "F6–H14", "length_ang": 1.23, "bond_order": 0.33}, {"atoms": "O9–H14", "length_ang": 1.129, "bond_order": 0.49}]}, {"point": "intermediate 1", "what": "an adduct", "molecules": "SiH₃O₃F₂⁻ + 2 H₃O⁺ + 2 H₂O", "free_energy_at_25_C_kJ_per_mol": {"ωB97M-V": 27.5, "PBE0-D3(BJ)": 31.4, "r²SCAN-D4": 25.4, "LC-ωPBE-D3(BJ)": 34.4, "CCSD(T)": 31.1, "ωB97M-V in C-PCM": 45.3}, "energy_without_thermal_terms_by_ωB97M-V_kJ_per_mol": -61.5, "centre": "Si2", "centre's_charge": 1.97, "centre's_neighbours": [{"atoms": "Si2–O5", "group": "OH, which leaves", "length_ang": 1.697, "bond_order": 0.64, "charge": -0.85, "hydrogen_bonds_accepted": 1}, {"atoms": "Si2–O1", "group": "OH", "length_ang": 1.662, "bond_order": 0.73, "charge": -0.92, "hydrogen_bonds_accepted": 0, "angle_from_the_leaving_atom": 121}, {"atoms": "Si2–O3", "group": "OH", "length_ang": 1.697, "bond_order": 0.64, "charge": -0.85, "hydrogen_bonds_accepted": 1, "angle_from_the_leaving_atom": 117}, {"atoms": "Si2–F4", "group": "F", "length_ang": 1.7, "bond_order": 0.5, "charge": -0.65, "hydrogen_bonds_accepted": 0, "angle_from_the_leaving_atom": 91}, {"atoms": "Si2–F6", "group": "F", "length_ang": 1.722, "bond_order": 0.47, "charge": -0.63, "hydrogen_bonds_accepted": 1, "angle_from_the_leaving_atom": 88}]}, {"point": "saddle 2", "what": "Between the two ends of its descents, H22 moves from O10 to O5.", "unstable_mode_per_cm": "509i", "that_mode_mostly_changes": ["O10–H22", "O5–H22"], "free_energy_at_25_C_kJ_per_mol": {"ωB97M-V": 26.8, "PBE0-D3(BJ)": 27.4, "r²SCAN-D4": 21.6, "LC-ωPBE-D3(BJ)": 29.3, "CCSD(T)": 29.4, "ωB97M-V in C-PCM": 31.2}, "energy_without_thermal_terms_by_ωB97M-V_kJ_per_mol": -44.3, "note": "By ωB97M-V, with the thermal terms, it lies under a neighbouring minimum, and so is no barrier from that side.", "centre": "Si2", "centre's_charge": 1.99, "centre's_neighbours": [{"atoms": "Si2–O5", "group": "OH₂, which leaves", "length_ang": 1.795, "bond_order": 0.49, "charge": -0.78, "hydrogen_bonds_accepted": 0}, {"atoms": "Si2–O1", "group": "OH", "length_ang": 1.685, "bond_order": 0.65, "charge": -0.84, "hydrogen_bonds_accepted": 1, "angle_from_the_leaving_atom": 86}, {"atoms": "Si2–O3", "group": "OH", "length_ang": 1.667, "bond_order": 0.7, "charge": -0.89, "hydrogen_bonds_accepted": 1, "angle_from_the_leaving_atom": 91}, {"atoms": "Si2–F4", "group": "F", "length_ang": 1.694, "bond_order": 0.53, "charge": -0.64, "hydrogen_bonds_accepted": 0, "angle_from_the_leaving_atom": 176}, {"atoms": "Si2–F6", "group": "F", "length_ang": 1.636, "bond_order": 0.6, "charge": -0.6, "hydrogen_bonds_accepted": 0, "angle_from_the_leaving_atom": 88}], "other_changing_bonds": [{"atoms": "O5–H22", "length_ang": 1.201, "bond_order": 0.42}, {"atoms": "O10–H22", "length_ang": 1.214, "bond_order": 0.41}]}, {"point": "intermediate 2", "what": "an adduct", "molecules": "SiH₄O₃F₂ + H₃O⁺ + 3 H₂O", "free_energy_at_25_C_kJ_per_mol": {"ωB97M-V": 10.2, "PBE0-D3(BJ)": 15.9, "r²SCAN-D4": 12.4, "LC-ωPBE-D3(BJ)": 16.5, "CCSD(T)": 9.7, "ωB97M-V in C-PCM": 14.1}, "energy_without_thermal_terms_by_ωB97M-V_kJ_per_mol": -69.1, "centre": "Si2", "centre's_charge": 1.99, "centre's_neighbours": [{"atoms": "Si2–O5", "group": "OH₂, which leaves", "length_ang": 1.865, "bond_order": 0.41, "charge": -0.71, "hydrogen_bonds_accepted": 0}, {"atoms": "Si2–O1", "group": "OH", "length_ang": 1.674, "bond_order": 0.67, "charge": -0.86, "hydrogen_bonds_accepted": 1, "angle_from_the_leaving_atom": 88}, {"atoms": "Si2–O3", "group": "OH", "length_ang": 1.65, "bond_order": 0.74, "charge": -0.92, "hydrogen_bonds_accepted": 0, "angle_from_the_leaving_atom": 86}, {"atoms": "Si2–F4", "group": "F", "length_ang": 1.681, "bond_order": 0.54, "charge": -0.63, "hydrogen_bonds_accepted": 0, "angle_from_the_leaving_atom": 177}, {"atoms": "Si2–F6", "group": "F", "length_ang": 1.629, "bond_order": 0.6, "charge": -0.6, "hydrogen_bonds_accepted": 0, "angle_from_the_leaving_atom": 86}]}, {"point": "saddle 3", "what": "Between the two ends of its descents, Si2–O5 breaks.", "unstable_mode_per_cm": "87i", "that_mode_mostly_changes": ["Si2–O5"], "free_energy_at_25_C_kJ_per_mol": {"ωB97M-V": 19.7, "PBE0-D3(BJ)": 28.1, "r²SCAN-D4": 24.4, "LC-ωPBE-D3(BJ)": 31.1, "CCSD(T)": 16.7, "ωB97M-V in C-PCM": 15.9}, "energy_without_thermal_terms_by_ωB97M-V_kJ_per_mol": -48.0, "centre": "Si2", "centre's_charge": 2.05, "centre's_neighbours": [{"atoms": "Si2–O5", "group": "OH₂, which leaves", "length_ang": 2.569, "bond_order": 0.12, "charge": -0.78, "hydrogen_bonds_accepted": 0}, {"atoms": "Si2–O1", "group": "OH", "length_ang": 1.635, "bond_order": 0.72, "charge": -0.87, "hydrogen_bonds_accepted": 1, "angle_from_the_leaving_atom": 81}, {"atoms": "Si2–O3", "group": "OH", "length_ang": 1.615, "bond_order": 0.8, "charge": -0.91, "hydrogen_bonds_accepted": 0, "angle_from_the_leaving_atom": 75}, {"atoms": "Si2–F4", "group": "F", "length_ang": 1.611, "bond_order": 0.62, "charge": -0.59, "hydrogen_bonds_accepted": 0, "angle_from_the_leaving_atom": 175}, {"atoms": "Si2–F6", "group": "F", "length_ang": 1.597, "bond_order": 0.64, "charge": -0.57, "hydrogen_bonds_accepted": 0, "angle_from_the_leaving_atom": 77}]}, {"point": "the products' complex", "molecules": "SiH₂O₂F₂ + H₃O⁺ + 4 H₂O", "free_energy_at_25_C_kJ_per_mol": {"ωB97M-V": 1.0, "PBE0-D3(BJ)": 0.8, "r²SCAN-D4": 0.1, "LC-ωPBE-D3(BJ)": 8.8, "CCSD(T)": -2.5, "ωB97M-V in C-PCM": 2.8}, "energy_without_thermal_terms_by_ωB97M-V_kJ_per_mol": -72.3, "centre": "Si2", "centre's_charge": 2.06, "centre's_neighbours": [{"atoms": "Si2–O5", "group": "OH₂, which leaves", "length_ang": 3.677, "bond_order": 0, "charge": -0.71, "hydrogen_bonds_accepted": 2}, {"atoms": "Si2–O1", "group": "OH", "length_ang": 1.602, "bond_order": 0.82, "charge": -0.93, "hydrogen_bonds_accepted": 0}, {"atoms": "Si2–O3", "group": "OH", "length_ang": 1.612, "bond_order": 0.79, "charge": -0.91, "hydrogen_bonds_accepted": 1}, {"atoms": "Si2–F4", "group": "F", "length_ang": 1.599, "bond_order": 0.64, "charge": -0.58, "hydrogen_bonds_accepted": 0}, {"atoms": "Si2–F6", "group": "F", "length_ang": 1.6, "bond_order": 0.63, "charge": -0.58, "hydrogen_bonds_accepted": 0}]}], "barrier": {"at_25_C_kJ_per_mol": {"ωB97M-V": 46.1, "PBE0-D3(BJ)": 48.9, "r²SCAN-D4": 43.7, "LC-ωPBE-D3(BJ)": 51.4, "CCSD(T)": 52.1, "ωB97M-V in C-PCM": 54.8}, "range_over_the_methods_kJ_per_mol": 11.1, "that_range_as_percent_of_ωB97M-V's_barrier": 24, "by_ωB97M-V_it_runs": "from the separate reactants to saddle 1", "its_parts_by_ωB97M-V_kJ_per_mol": {"energy_in_a_vacuum": -1.5, "the_continuum": -24.4, "zero_point_energy": 16.9, "thermal_enthalpy": -2.7, "minus_T_times_entropy": 57.8}, "the_same_rise_by_the_structures'_B3LYP-D4_kJ_per_mol": 46.4}, "rates": [{"celsius": 25, "barrier_by_ωB97M-V_kJ_per_mol": 46.1, "log10_of_the_rate_per_second_with_1_mol_per_L_of_etchant_with_its_parts_together": {"ωB97M-V": 4.7, "PBE0-D3(BJ)": 4.2, "r²SCAN-D4": 5.1, "LC-ωPBE-D3(BJ)": 3.8, "CCSD(T)": 3.7, "ωB97M-V in C-PCM": 3.2}}, {"celsius": 80, "barrier_by_ωB97M-V_kJ_per_mol": 57.0, "log10_of_the_rate_per_second_with_1_mol_per_L_of_etchant_with_its_parts_together": {"ωB97M-V": 4.4, "PBE0-D3(BJ)": 4.0, "r²SCAN-D4": 4.8, "LC-ωPBE-D3(BJ)": 3.6, "CCSD(T)": 3.5, "ωB97M-V in C-PCM": 3.1}}], "net_reaction": {"about": "That bond's reaction with the neutral reagent, between separate molecules in the continuum with no explicit water, each at 1 mol/L but for water, which is pure. Against eight measured equilibria, ωB97M-V's net reactions are 28 kJ/mol (109%) too favourable for the four in which HF replaces a borate's OH, and 6 (47%) off on average for the rest. Against the NBS tables (Wagman et al., J. Phys. Chem. Ref. Data 11, Suppl. 2, 1982), ωB97M-V in SMD hydrates a lone HF 14 kJ/mol (43%) too weakly, and a water 4 kJ/mol (16%) too strongly, which by itself makes the side with HF too high.", "smiles": "F + O[Si](O)(O)F >> O + O[Si](O)(F)F", "free_energy_at_25_C_kJ_per_mol": {"ωB97M-V": -28.8, "PBE0-D3(BJ)": -27.6, "r²SCAN-D4": -31.4, "LC-ωPBE-D3(BJ)": -27.3, "CCSD(T)": -30.2, "ωB97M-V in C-PCM": -26.2}, "energy_without_thermal_terms_by_ωB97M-V_kJ_per_mol": -37.9}, "other_saddles_or_held_points": {"about": "These are the structures' own B3LYP-D4 energies, with no thermal terms, above the reactants' complex. None is on the paths above.", "list": [{"between": ["intermediate 1", "an adduct"], "is_a_saddle": true, "energy_kJ_per_mol": 22.9, "changing_bonds_ang": ["O–H 1.15", "O–H 1.28"]}, {"between": ["the reactants' complex", "intermediate 2"], "is_a_saddle": true, "energy_kJ_per_mol": 50.6, "changing_bonds_ang": ["Si–F 2.24", "O–H 1.43", "F–H 1.13", "O–H 1.22", "O–H 1.06"]}, {"between": ["the reactants' complex", "an adduct"], "is_a_saddle": true, "energy_kJ_per_mol": 50.6, "changing_bonds_ang": ["Si–F 2.18", "F–H 1.19", "O–H 1.08", "O–H 1.17", "O–H 1.40"]}]}, "starts_in_the_search": 9167, "series": ["Si–OH, with OH or F on the centre, in which what changes is the number of F groups on the centre", "Si(OH)₂F–OH with each etchant"], "structures_ang": {"the separate cluster": ["O -1.087 -1.129 0.441", "Si -0.142 0.113 -0.001", "O 1.451 -0.195 -0.054", "O -0.678 0.520 -1.471", "F -0.366 1.325 1.038", "H -0.945 -1.585 1.284", "H 1.980 -0.239 0.757", "H -0.212 1.190 -1.994"], "the reactants' complex": ["O 2.161 0.171 1.016", "Si 0.909 0.015 2.024", "O 0.557 -1.497 2.505", "F 1.347 0.880 3.308", "O -0.498 0.581 1.441", "F -2.215 -1.098 -1.681", "O 1.927 -0.877 -1.485", "O -0.447 2.391 -0.551", "O -2.559 -0.955 0.653", "O -0.223 0.387 -2.207", "H 2.121 -0.234 0.114", "H 1.232 -2.035 2.945", "H -0.489 1.317 0.773", "H -1.017 -0.214 -2.020", "H 1.813 -1.843 -1.480", "H -2.379 -1.061 -0.610", "H 2.690 -0.710 -2.065", "H -1.245 2.933 -0.672", "H 0.299 3.015 -0.554", "H -1.807 -0.415 1.020", "H -2.498 -1.828 1.076", "H 0.622 -0.119 -1.948", "H -0.302 1.198 -1.602"], "saddle 1": ["O -2.045 -0.094 0.411", "Si -1.812 0.138 -1.203", "O -0.304 0.659 -1.655", "F -2.568 1.574 -1.310", "O -2.697 -0.706 -2.281", "F -0.732 -1.817 -1.042", "O 1.093 1.877 0.255", "O 2.649 -0.157 0.825", "O 1.036 -2.237 0.463", "O -0.731 1.808 2.000", "H -1.766 -0.952 0.766", "H 0.317 -0.049 -1.893", "H -2.441 -1.633 -2.404", "H 0.204 -2.022 -0.271", "H 0.593 1.520 -0.541", "H 0.382 1.924 1.021", "H 1.746 1.145 0.504", "H 2.987 -0.150 1.737", "H 3.439 -0.191 0.258", "H 1.566 -2.987 0.142", "H 1.657 -1.453 0.570", "H -1.237 2.631 2.090", "H -1.336 1.170 1.556"], "intermediate 1": ["O -2.669 1.741 -1.854", "Si -1.788 0.777 -0.826", "O -1.301 1.322 0.705", "F -3.229 0.149 -0.179", "O -1.282 -0.776 -1.285", "F -0.304 1.385 -1.453", "O 1.035 -1.660 -0.714", "O 0.898 -1.832 1.922", "O 2.165 0.702 -0.714", "O 1.012 0.795 1.631", "H -2.133 2.295 -2.439", "H 0.067 1.046 1.282", "H 0.089 -1.328 -0.983", "H 1.612 0.845 0.822", "H 0.992 -1.856 0.274", "H 0.074 -2.194 2.289", "H 1.630 -0.849 -0.796", "H -1.936 -1.470 -1.102", "H 1.619 -2.278 2.398", "H 3.004 1.045 -1.059", "H 1.433 1.151 -1.190", "H 0.972 -0.183 1.870", "H -1.961 1.173 1.401"], "saddle 2": ["O -0.342 0.049 1.774", "Si 1.233 -0.534 1.649", "O 2.402 0.300 0.802", "F 1.644 0.207 3.115", "O 0.688 -1.365 0.154", "F 1.644 -1.996 2.258", "O -2.497 -0.664 0.732", "O -2.576 0.605 -1.503", "O 1.849 1.689 -1.533", "O 0.032 -0.190 -1.850", "H -0.511 0.630 2.533", "H 2.954 0.875 1.354", "H 1.243 -2.108 -0.128", "H -1.574 -0.398 1.158", "H -2.584 -0.178 -0.166", "H -2.751 1.555 -1.394", "H -2.488 -1.623 0.554", "H -3.220 0.292 -2.161", "H 0.658 0.595 -1.871", "H 2.160 1.237 -0.713", "H 2.594 1.644 -2.152", "H 0.332 -0.780 -0.833", "H -0.890 0.159 -1.780"], "intermediate 2": ["O -1.752 -0.232 -0.194", "Si -1.710 0.908 1.032", "O -1.497 0.479 2.611", "F -3.385 1.003 1.133", "O 0.151 0.890 0.915", "F -1.599 2.461 0.554", "O 1.378 -1.433 1.510", "O 1.204 1.710 -1.372", "O 1.524 -0.784 -2.491", "O 0.110 -1.940 -0.751", "H -2.641 -0.509 -0.467", "H -2.317 0.345 3.109", "H 0.635 0.070 1.208", "H 0.657 -1.906 0.090", "H 2.350 -1.437 1.526", "H 0.584 2.287 -1.849", "H 1.097 -1.895 2.317", "H 0.565 1.207 0.057", "H 2.009 2.241 -1.259", "H 0.691 -1.504 -1.504", "H 1.454 0.161 -2.212", "H 1.150 -0.826 -3.385", "H -0.660 -1.297 -0.577"], "saddle 3": ["O -2.007 -0.718 0.647", "Si -2.252 0.890 0.819", "O -1.964 1.601 2.240", "F -3.850 1.051 0.694", "O 0.301 0.830 1.094", "F -1.734 1.686 -0.464", "O 1.723 -1.679 1.268", "O 1.438 1.811 -1.269", "O 0.582 -0.454 -2.522", "O -0.044 -1.966 -0.619", "H -2.790 -1.294 0.674", "H -1.019 1.632 2.471", "H 0.765 -0.012 1.267", "H 0.703 -1.948 0.064", "H 2.664 -1.647 1.030", "H 1.039 2.633 -1.598", "H 1.661 -2.307 2.005", "H 0.733 1.201 0.293", "H 2.395 1.976 -1.272", "H 1.284 -0.811 -3.090", "H 0.942 0.386 -2.138", "H 0.244 -1.354 -1.425", "H -0.814 -1.507 -0.170"], "the products' complex": ["O -1.002 -1.780 -0.974", "Si 0.161 -1.247 -1.939", "O 0.438 0.340 -1.932", "F -0.211 -1.762 -3.407", "O -0.910 -0.981 1.568", "F 1.572 -1.933 -1.625", "O -0.768 1.570 1.107", "O -1.660 1.941 -1.348", "O 1.673 1.298 0.533", "O 1.787 -1.139 1.857", "H -1.025 -1.519 -0.010", "H -0.329 0.961 -1.807", "H -1.459 -1.404 2.247", "H 0.037 -1.143 1.815", "H -0.975 0.606 1.349", "H -1.210 1.752 0.220", "H 0.262 1.545 0.901", "H -2.533 1.580 -1.575", "H -1.660 2.856 -1.675", "H 1.856 0.446 0.996", "H 1.562 1.046 -0.405", "H 2.202 -1.156 2.734", "H 2.192 -1.876 1.370"]}, "run_times": ["search by a learned potential (OrbMol-v2) plus a model of solvation, 3 runs (15 to 23 atoms): 225 to 1,261 s each on 16 vCPUs (AMD EPYC, Intel Xeon).", "convergence of saddles, with the descents to their ends, by B3LYP-D4 in C-PCM water, in PySCF, 6 runs (23 atoms): 306 to 1,200 s each on 8 vCPUs (AMD EPYC).", "relaxation of the lowest candidates by B3LYP-D4 in C-PCM water, in PySCF, 5 runs (23 atoms): 231 to 523 s each on 8 vCPUs (AMD EPYC).", "vibrations by B3LYP-D4 in C-PCM water, in PySCF, 7 runs (23 atoms): 365 to 507 s each on 16 vCPUs (AMD EPYC).", "def2-TZVPD single points in PySCF, in four functionals in SMD water, and in ωB97M-V also in C-PCM and a vacuum, 16 runs (2 to 23 atoms): 11 to 582 s each on 4 vCPUs (AMD EPYC).", "search by a learned potential (OrbMol-v2) plus a model of solvation, 4 runs (2 to 8 atoms): 10 to 142 s each on 4 vCPUs (AMD EPYC).", "relaxation of the lowest candidates by B3LYP-D4 in C-PCM water, in PySCF, 9 runs (2 to 15 atoms): 12 to 165 s each on 4 vCPUs (AMD EPYC, Intel Xeon).", "vibrations by B3LYP-D4 in C-PCM water, in PySCF, 5 runs (2 to 15 atoms): 7 to 311 s each on 4 vCPUs (AMD EPYC)."]}